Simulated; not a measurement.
{"material": "amorphous Sc₀.₇Be₀.₃O₀.₈₂N₀.₃₅ on GaN", "family": "amorphous insulators on GaN and silicon carbide", "design": {"channel": "GaN", "host": "Sc", "guest": "Be", "share": 0.3, "nitrogen": 0.3}, "what": "one periodic stack of amorphous Sc₀.₇Be₀.₃O₀.₈₂N₀.₃₅ and GaN(0001), with two interfaces", "formula": "Be18Ga120Sc41H18N143O54", "method": "Quenched from the melt with the learned potential PET-MAD, and partly relaxed in r²SCAN with the channel's inner planes held. The barriers use this stack's line-up, HSE06 edges for the channel, and dielectric-dependent PBE0 edges for the vibrating glass. The channel is two mirrored halves, whose backs are capped with hydrogen and face each other across a gap.", "check_against_measurements": {"summary": "Barriers for holes were compared with 18 photoemission values from three groups, mostly of simple oxides on GaN. A change of insulator within one group's values was 0.63 eV off, against 1.03 eV for predicting no change, but among the metal oxides alone it was hardly better than predicting no change. Barriers for electrons failed the same check (1.6 eV off, no better than no change), and oxynitrides, the interface's own dipole and the other properties are unchecked.", "properties": {"barrier for holes": {"bar": "missed, with an error in a change of 0.63 eV, where 0.5 was allowed and predicting no change gives 1.03", "least_change_taken_as_resolved": "0.65 eV"}}, "failed": {"barrier for electrons": "an error in a change of 1.63 eV, against a bar of 0.50 and 1.60 for predicting no change"}}, "known_limit": "Against 12 measured cases on GaN and SiC, ten of this method's conduction edges were within about 0.8 eV, as often high as low. MgO's was about 3 eV too low, and that of an oxide of Al and Ti 1.5 eV too high. So a change in the barrier for electrons between insulators was no better than predicting none.", "caveats": ["By our own rule, a cell is partly crystallised if its cations' strongest Bragg peak is over half a perfect crystal's. Glassy ones have 0.15 to 0.4 of it, and some lie between.", "The hybrid's gaps of these glasses can miss those of real films by about 2 eV either way. Silica's is 9.9 eV against a measured 8.9 (Afanas'ev and Stesmans, 2000), and MgO's barriers on GaN are 2.3 eV for holes and 0.1 for electrons, against a measured 1.2 and 2.8 (Supardan and colleagues, 2019)."], "quench_ps": 13.8, "partly_crystallised": false, "strongest_bragg_peak_of_the_cations": 0.325, "barriers_ev": {"electrons": 1.128, "holes": 0.085}, "r2scan_gap_at_one_k_point_ev": 1.984, "largest_force_left_ev_angstrom": 0.056, "structure_from_learned_potential": {"lattice_angstrom": [[9.567, 5.524, 0.0], [-9.567, 5.524, 0.0], [0.0, 0.0, 46.679]], "sites_fractional": [["Ga", 0.9934, 0.497, 0.6007], ["Ga", 0.1632, 0.8294, 0.5988], ["Ga", 0.9949, 0.9984, 0.6014], ["Ga", 0.162, 0.3305, 0.6006], ["Ga", 0.3282, 0.6644, 0.601], ["Ga", 0.3276, 0.1649, 0.6005], ["Ga", 0.4934, 0.4981, 0.6032], ["Ga", 0.6612, 0.8312, 0.6004], ["Ga", 0.4966, 0.9977, 0.6027], ["Ga", 0.6605, 0.3307, 0.6013], ["Ga", 0.8255, 0.6623, 0.5985], ["Ga", 0.8272, 0.163, 0.6007], ["N", 0.1614, 0.6617, 0.5869], ["N", 0.3301, 0.9987, 0.5874], ["N", 0.1616, 0.1642, 0.587], ["N", 0.3285, 0.4981, 0.5877], ["N", 0.4949, 0.8309, 0.5876], ["N", 0.4949, 0.3325, 0.5878], ["N", 0.6597, 0.6642, 0.5868], ["N", 0.8279, 0.9972, 0.5872], ["N", 0.6618, 0.165, 0.5875], ["N", 0.8273, 0.4964, 0.5869], ["N", 0.9954, 0.8304, 0.5872], ["N", 0.9949, 0.3304, 0.5874], ["Ga", 0.1662, 0.6657, 0.5451], ["Ga", 0.3338, 0.0005, 0.5454], ["Ga", 0.1662, 0.1665, 0.5453], ["Ga", 0.3333, 0.4998, 0.5457], ["Ga", 0.4994, 0.8332, 0.5456], ["Ga", 0.4996, 0.3338, 0.5457], ["Ga", 0.6651, 0.6661, 0.5452], ["Ga", 0.8328, 0.9997, 0.5454], ["Ga", 0.6659, 0.1665, 0.5457], ["Ga", 0.8327, 0.4991, 0.5451], ["Ga", 0.9995, 0.8333, 0.5451], ["Ga", 0.9994, 0.3328, 0.5455], ["N", 0.0, 0.5, 0.5317], ["N", 0.1667, 0.8333, 0.5317], ["N", 0.0, 0.0, 0.5317], ["N", 0.1667, 0.3333, 0.5317], ["N", 0.3333, 0.6667, 0.5317], ["N", 0.3333, 0.1667, 0.5317], ["N", 0.5, 0.5, 0.5317], ["N", 0.6667, 0.8333, 0.5317], ["N", 0.5, 0.0, 0.5317], ["N", 0.6667, 0.3333, 0.5317], ["N", 0.8333, 0.6667, 0.5317], ["N", 0.8333, 0.1667, 0.5317], ["Ga", 0.0, 0.5, 0.4898], ["Ga", 0.1667, 0.8333, 0.4898], ["Ga", 0.0, 0.0, 0.4898], ["Ga", 0.1667, 0.3333, 0.4898], ["Ga", 0.3333, 0.6667, 0.4898], ["Ga", 0.3333, 0.1667, 0.4898], ["Ga", 0.5, 0.5, 0.4898], ["Ga", 0.6667, 0.8333, 0.4898], ["Ga", 0.5, 0.0, 0.4898], ["Ga", 0.6667, 0.3333, 0.4898], ["Ga", 0.8333, 0.6667, 0.4898], ["Ga", 0.8333, 0.1667, 0.4898], ["N", 0.1667, 0.6667, 0.4761], ["N", 0.3333, 1.0, 0.4761], ["N", 0.1667, 0.1667, 0.4761], ["N", 0.3333, 0.5, 0.4761], ["N", 0.5, 0.8333, 0.4761], ["N", 0.5, 0.3333, 0.4761], ["N", 0.6667, 0.6667, 0.4761], ["N", 0.8333, 1.0, 0.4761], ["N", 0.6667, 0.1667, 0.4761], ["N", 0.8333, 0.5, 0.4761], ["N", 0.0, 0.8333, 0.4761], ["N", 1.0, 0.3333, 0.4761], ["Ga", 0.1667, 0.6667, 0.4342], ["Ga", 0.3333, 1.0, 0.4342], ["Ga", 0.1667, 0.1667, 0.4342], ["Ga", 0.3333, 0.5, 0.4342], ["Ga", 0.5, 0.8333, 0.4342], ["Ga", 0.5, 0.3333, 0.4342], ["Ga", 0.6667, 0.6667, 0.4342], ["Ga", 0.8333, 1.0, 0.4342], ["Ga", 0.6667, 0.1667, 0.4342], ["Ga", 0.8333, 0.5, 0.4342], ["Ga", 0.0, 0.8333, 0.4342], ["Ga", 1.0, 0.3333, 0.4342], ["N", 0.0, 0.5, 0.4204], ["N", 0.1667, 0.8333, 0.4204], ["N", 0.0, 0.0, 0.4204], ["N", 0.1667, 0.3333, 0.4204], ["N", 0.3333, 0.6667, 0.4204], ["N", 0.3333, 0.1667, 0.4204], ["N", 0.5, 0.5, 0.4204], ["N", 0.6667, 0.8333, 0.4204], ["N", 0.5, 0.0, 0.4204], ["N", 0.6667, 0.3333, 0.4204], ["N", 0.8333, 0.6667, 0.4204], ["N", 0.8333, 0.1667, 0.4204], ["Ga", 0.0, 0.5, 0.3785], ["Ga", 0.1667, 0.8333, 0.3785], ["Ga", 0.0, 0.0, 0.3785], ["Ga", 0.1667, 0.3333, 0.3785], ["Ga", 0.3333, 0.6667, 0.3785], ["Ga", 0.3333, 0.1667, 0.3785], ["Ga", 0.5, 0.5, 0.3785], ["Ga", 0.6667, 0.8333, 0.3785], ["Ga", 0.5, 0.0, 0.3785], ["Ga", 0.6667, 0.3333, 0.3785], ["Ga", 0.8333, 0.6667, 0.3785], ["Ga", 0.8333, 0.1667, 0.3785], ["N", 0.1667, 0.6667, 0.3648], ["N", 0.3333, 1.0, 0.3648], ["N", 0.1667, 0.1667, 0.3648], ["N", 0.3333, 0.5, 0.3648], ["N", 0.5, 0.8333, 0.3648], ["N", 0.5, 0.3333, 0.3648], ["N", 0.6667, 0.6667, 0.3648], ["N", 0.8333, 1.0, 0.3648], ["N", 0.6667, 0.1667, 0.3648], ["N", 0.8333, 0.5, 0.3648], ["N", 0.0, 0.8333, 0.3648], ["N", 1.0, 0.3333, 0.3648], ["H", 0.3333, 1.0, 0.343], ["H", 0.1667, 0.1667, 0.343], ["H", 0.3333, 0.5, 0.343], ["H", 0.5, 0.8333, 0.343], ["H", 0.6667, 0.6667, 0.343], ["H", 0.6667, 0.1667, 0.343], ["H", 0.8333, 0.5, 0.343], ["H", 0.0, 0.8333, 0.343], ["H", 1.0, 0.3333, 0.343], ["Ga", 0.0036, 0.4996, 0.9992], ["Ga", 0.1691, 0.8318, 0.0016], ["Ga", 0.0053, 0.9986, 0.999], ["Ga", 0.171, 0.3402, 0.9976], ["Ga", 0.3397, 0.6707, 0.9982], ["Ga", 0.3348, 0.165, 0.004], ["Ga", 0.4988, 0.4963, 0.0012], ["Ga", 0.6652, 0.8261, 0.9986], ["Ga", 0.4995, 0.997, 0.0032], ["Ga", 0.663, 0.3261, 0.9983], ["Ga", 0.8368, 0.665, 0.9991], ["Ga", 0.8301, 0.1574, 0.9981], ["N", 0.1694, 0.6643, 0.0137], ["N", 0.3326, 0.9972, 0.0159], ["N", 0.1676, 0.1712, 0.0131], ["N", 0.3344, 0.5019, 0.0138], ["N", 0.5028, 0.8315, 0.0141], ["N", 0.5039, 0.3329, 0.0145], ["N", 0.6693, 0.6621, 0.0137], ["N", 0.8346, 0.9943, 0.013], ["N", 0.669, 0.1655, 0.0137], ["N", 0.8327, 0.4943, 0.0114], ["N", 0.001, 0.8308, 0.0139], ["N", 0.9984, 0.3285, 0.0122], ["Ga", 0.1674, 0.6659, 0.0554], ["Ga", 0.3329, 0.9991, 0.0569], ["Ga", 0.1658, 0.1677, 0.0554], ["Ga", 0.3327, 0.5001, 0.0554], ["Ga", 0.5003, 0.832, 0.0558], ["Ga", 0.5017, 0.3343, 0.0561], ["Ga", 0.6674, 0.6664, 0.0554], ["Ga", 0.8332, 0.9992, 0.0549], ["Ga", 0.6682, 0.1675, 0.0555], ["Ga", 0.8332, 0.4991, 0.0547], ["Ga", 0.9998, 0.8331, 0.0556], ["Ga", 0.0, 0.3324, 0.0546], ["N", 0.0, 0.5, 0.0693], ["N", 0.1667, 0.8333, 0.0693], ["N", 0.0, 0.0, 0.0693], ["N", 0.1667, 0.3333, 0.0693], ["N", 0.3333, 0.6667, 0.0693], ["N", 0.3333, 0.1667, 0.0693], ["N", 0.5, 0.5, 0.0693], ["N", 0.6667, 0.8333, 0.0693], ["N", 0.5, 0.0, 0.0693], ["N", 0.6667, 0.3333, 0.0693], ["N", 0.8333, 0.6667, 0.0693], ["N", 0.8333, 0.1667, 0.0693], ["Ga", 0.0, 0.5, 0.1113], ["Ga", 0.1667, 0.8333, 0.1113], ["Ga", 0.0, 0.0, 0.1113], ["Ga", 0.1667, 0.3333, 0.1113], ["Ga", 0.3333, 0.6667, 0.1113], ["Ga", 0.3333, 0.1667, 0.1113], ["Ga", 0.5, 0.5, 0.1113], ["Ga", 0.6667, 0.8333, 0.1113], ["Ga", 0.5, 0.0, 0.1113], ["Ga", 0.6667, 0.3333, 0.1113], ["Ga", 0.8333, 0.6667, 0.1113], ["Ga", 0.8333, 0.1667, 0.1113], ["N", 0.1667, 0.6667, 0.125], ["N", 0.3333, 1.0, 0.125], ["N", 0.1667, 0.1667, 0.125], ["N", 0.3333, 0.5, 0.125], ["N", 0.5, 0.8333, 0.125], ["N", 0.5, 0.3333, 0.125], ["N", 0.6667, 0.6667, 0.125], ["N", 0.8333, 1.0, 0.125], ["N", 0.6667, 0.1667, 0.125], ["N", 0.8333, 0.5, 0.125], ["N", 0.0, 0.8333, 0.125], ["N", 1.0, 0.3333, 0.125], ["Ga", 0.1667, 0.6667, 0.1669], ["Ga", 0.3333, 1.0, 0.1669], ["Ga", 0.1667, 0.1667, 0.1669], ["Ga", 0.3333, 0.5, 0.1669], ["Ga", 0.5, 0.8333, 0.1669], ["Ga", 0.5, 0.3333, 0.1669], ["Ga", 0.6667, 0.6667, 0.1669], ["Ga", 0.8333, 1.0, 0.1669], ["Ga", 0.6667, 0.1667, 0.1669], ["Ga", 0.8333, 0.5, 0.1669], ["Ga", 0.0, 0.8333, 0.1669], ["Ga", 1.0, 0.3333, 0.1669], ["N", 0.0, 0.5, 0.1806], ["N", 0.1667, 0.8333, 0.1806], ["N", 0.0, 0.0, 0.1806], ["N", 0.1667, 0.3333, 0.1806], ["N", 0.3333, 0.6667, 0.1806], ["N", 0.3333, 0.1667, 0.1806], ["N", 0.5, 0.5, 0.1806], ["N", 0.6667, 0.8333, 0.1806], ["N", 0.5, 0.0, 0.1806], ["N", 0.6667, 0.3333, 0.1806], ["N", 0.8333, 0.6667, 0.1806], ["N", 0.8333, 0.1667, 0.1806], ["Ga", 0.0, 0.5, 0.2226], ["Ga", 0.1667, 0.8333, 0.2226], ["Ga", 0.0, 0.0, 0.2226], ["Ga", 0.1667, 0.3333, 0.2226], ["Ga", 0.3333, 0.6667, 0.2226], ["Ga", 0.3333, 0.1667, 0.2226], ["Ga", 0.5, 0.5, 0.2226], ["Ga", 0.6667, 0.8333, 0.2226], ["Ga", 0.5, 0.0, 0.2226], ["Ga", 0.6667, 0.3333, 0.2226], ["Ga", 0.8333, 0.6667, 0.2226], ["Ga", 0.8333, 0.1667, 0.2226], ["N", 0.1667, 0.6667, 0.2363], ["N", 0.3333, 1.0, 0.2363], ["N", 0.1667, 0.1667, 0.2363], ["N", 0.3333, 0.5, 0.2363], ["N", 0.5, 0.8333, 0.2363], ["N", 0.5, 0.3333, 0.2363], ["N", 0.6667, 0.6667, 0.2363], ["N", 0.8333, 1.0, 0.2363], ["N", 0.6667, 0.1667, 0.2363], ["N", 0.8333, 0.5, 0.2363], ["N", 0.0, 0.8333, 0.2363], ["N", 1.0, 0.3333, 0.2363], ["H", 0.3333, 1.0, 0.2581], ["H", 0.1667, 0.1667, 0.2581], ["H", 0.3333, 0.5, 0.2581], ["H", 0.5, 0.8333, 0.2581], ["H", 0.6667, 0.6667, 0.2581], ["H", 0.6667, 0.1667, 0.2581], ["H", 0.8333, 0.5, 0.2581], ["H", 0.0, 0.8333, 0.2581], ["H", 1.0, 0.3333, 0.2581], ["O", 0.5985, 0.718, 0.8111], ["O", 0.1368, 0.4579, 0.6919], ["N", 0.9806, 0.5, 0.7969], ["N", 0.2251, 0.3752, 0.7642], ["Sc", 0.9156, 0.1487, 0.8396], ["N", 0.2916, 0.8098, 0.687], ["Sc", 0.8241, 0.5014, 0.6657], ["N", 0.3416, 0.6664, 0.9559], ["O", 0.0475, 0.0897, 0.858], ["Sc", 0.6287, 0.3334, 0.7264], ["Be", 0.0597, 0.7454, 0.8749], ["Sc", 0.8341, 0.6292, 0.8389], ["N", 0.1687, 0.8401, 0.9011], ["N", 0.1477, 0.9604, 0.6923], ["Be", 0.8606, 0.2639, 0.8876], ["Sc", 0.6258, 0.6098, 0.7808], ["Sc", 0.3331, 0.0658, 0.7233], ["Sc", 0.1686, 0.2637, 0.8778], ["Sc", 0.8384, 0.9645, 0.943], ["N", 0.4953, 0.9937, 0.6427], ["O", 0.4918, 0.3887, 0.8004], ["O", 0.1712, 0.8282, 0.962], ["Be", 0.4719, 0.4052, 0.8329], ["O", 0.498, 0.9453, 0.8068], ["N", 0.8117, 0.2581, 0.8545], ["Be", 0.2276, 0.7311, 0.6558], ["N", 0.4869, 0.1693, 0.6911], ["Be", 0.3819, 0.5285, 0.945], ["O", 0.4417, 0.0844, 0.9202], ["O", 0.6544, 0.4739, 0.6925], ["Sc", 0.199, 0.188, 0.9456], ["O", 0.9697, 0.5827, 0.8637], ["Be", 0.0807, 0.9851, 0.7243], ["Sc", 0.818, 0.1319, 0.7214], ["N", 0.6431, 0.2331, 0.8013], ["O", 0.9964, 0.81, 0.8529], ["O", 0.4902, 0.497, 0.9615], ["Sc", 0.6326, 0.0856, 0.9332], ["O", 0.8032, 0.6556, 0.6392], ["N", 0.8131, 0.1339, 0.9569], ["N", 0.9924, 0.9926, 0.6416], ["Sc", 0.6689, 0.318, 0.8756], ["Sc", 0.1808, 0.5243, 0.7783], ["O", 0.5371, 0.466, 0.7434], ["O", 0.9872, 0.1599, 0.6881], ["Sc", 0.319, 0.848, 0.9353], ["O", 0.5041, 0.7531, 0.8597], ["O", 0.8243, 0.1565, 0.6409], ["N", 0.0258, 0.001, 0.9581], ["O", 0.3734, 0.9293, 0.7439], ["Be", 0.9105, 0.7536, 0.7088], ["Sc", 0.8339, 0.3058, 0.7775], ["Be", 0.6042, 0.3442, 0.8115], ["Sc", 0.6133, 0.0989, 0.8343], ["O", 0.8455, 0.6668, 0.9585], ["Sc", 0.4357, 0.7445, 0.8129], ["N", 0.6563, 0.8043, 0.9582], ["Sc", 0.9526, 0.6255, 0.7698], ["Sc", 0.3347, 0.0022, 0.6629], ["O", 0.3214, 0.1655, 0.6411], ["O", 0.676, 0.0039, 0.6882], ["O", 0.3111, 0.333, 0.6876], ["O", 0.4778, 0.0063, 0.9641], ["Sc", 0.0313, 0.177, 0.7678], ["Sc", 0.9915, 0.3292, 0.661], ["Be", 0.648, 0.7849, 0.844], ["Be", 0.2587, 0.4543, 0.8388], ["Be", 0.838, 0.8669, 0.745], ["O", 0.6556, 0.3311, 0.6417], ["O", 0.6943, 0.7384, 0.7475], ["O", 0.9737, 0.4845, 0.6402], ["Be", 0.657, 0.6618, 0.6453], ["O", 0.2474, 0.5703, 0.8219], ["N", 0.4528, 0.6658, 0.6984], ["N", 0.9791, 0.3061, 0.7413], ["O", 0.8189, 0.7987, 0.6895], ["O", 0.768, 0.9502, 0.8472], ["Be", 0.1885, 0.5245, 0.9553], ["N", 0.5048, 0.5183, 0.6437], ["O", 0.9088, 0.1842, 0.7984], ["O", 0.1573, 0.3287, 0.6408], ["N", 0.1902, 0.3734, 0.954], ["O", 0.6613, 0.8111, 0.6414], ["N", 0.1827, 0.1318, 0.7402], ["Be", 0.5082, 0.7556, 0.9397], ["Sc", 0.6617, 0.634, 0.9399], ["Sc", 0.365, 0.3087, 0.7637], ["O", 0.8258, 0.462, 0.7458], ["O", 0.3433, 0.166, 0.9646], ["O", 0.6314, 0.4276, 0.8426], ["Sc", 0.9538, 0.3136, 0.9382], ["O", 0.161, 0.8136, 0.6391], ["Sc", 0.6043, 0.6243, 0.7126], ["O", 0.8614, 0.8437, 0.9122], ["Sc", 0.6498, 0.1587, 0.6655], ["N", 0.3665, 0.4133, 0.8543], ["O", 0.6216, 0.2851, 0.9579], ["Sc", 0.3368, 0.7431, 0.7303], ["O", 0.8299, 0.3328, 0.6887], ["O", 0.6868, 0.1688, 0.7447], ["O", 0.516, 0.874, 0.9153], ["O", 0.0368, 0.5002, 0.9592], ["O", 0.8086, 0.6367, 0.7958], ["O", 0.6402, 0.4459, 0.9071], ["N", 0.9769, 0.6662, 0.6924], ["Sc", 0.4917, 0.8314, 0.6703], ["Sc", 0.3321, 0.5116, 0.6673], ["Sc", 0.1509, 0.151, 0.6656], ["N", 0.7674, 0.2869, 0.9122], ["Sc", 0.8956, 0.896, 0.8707], ["O", 0.3152, 0.6687, 0.6416], ["Be", 0.6881, 0.362, 0.9288], ["O", 0.4979, 0.1382, 0.8622], ["O", 0.466, 0.2014, 0.7524], ["O", 0.1016, 0.3464, 0.8457], ["Sc", 0.4881, 0.3373, 0.6659], ["Sc", 0.1681, 0.3255, 0.7201], ["O", 0.3728, 0.6893, 0.7706], ["N", 0.4898, 0.6247, 0.9135], ["Sc", 0.0109, 0.4644, 0.8383], ["O", 0.1284, 0.6292, 0.7448], ["Be", 0.4599, 0.1454, 0.9526], ["Be", 0.1418, 0.7983, 0.6957], ["Sc", 0.9871, 0.8203, 0.6586], ["Sc", 0.9903, 0.4777, 0.7178], ["Sc", 0.8251, 0.9775, 0.6653], ["Be", 0.4978, 0.7556, 0.8926], ["O", 0.7162, 0.6962, 0.8596], ["O", 0.9621, 0.8364, 0.738], ["O", 0.2417, 0.1717, 0.9046], ["O", 0.9892, 0.2524, 0.8993], ["Sc", 0.3142, 0.0483, 0.8889], ["Sc", 0.0195, 0.8246, 0.9373], ["Sc", 0.5391, 0.5379, 0.8807], ["Sc", 0.5243, 0.0687, 0.7715], ["O", 0.8687, 0.0164, 0.7454]]}, "structure_after_r2scan": {"lattice_angstrom": [[9.567, 5.524, 0.0], [-9.567, 5.524, 0.0], [0.0, 0.0, 46.679]], "sites_fractional": [["Ga", 0.9957, 0.4987, 0.6009], ["Ga", 0.1659, 0.831, 0.5989], ["Ga", 0.9975, 0.0008, 0.6017], ["Ga", 0.1646, 0.3326, 0.6008], ["Ga", 0.3304, 0.6663, 0.6011], ["Ga", 0.3301, 0.1669, 0.6006], ["Ga", 0.4956, 0.4999, 0.6034], ["Ga", 0.6635, 0.8333, 0.6005], ["Ga", 0.4992, 0.9999, 0.6029], ["Ga", 0.663, 0.3326, 0.6014], ["Ga", 0.8279, 0.6639, 0.5986], ["Ga", 0.8296, 0.1649, 0.601], ["N", 0.1635, 0.6632, 0.5869], ["N", 0.3322, 0.0006, 0.5875], ["N", 0.1643, 0.1665, 0.5871], ["N", 0.3307, 0.5001, 0.5878], ["N", 0.4971, 0.8325, 0.5876], ["N", 0.4972, 0.334, 0.5879], ["N", 0.6623, 0.6662, 0.5868], ["N", 0.8301, 0.9991, 0.5873], ["N", 0.6646, 0.1672, 0.5876], ["N", 0.8295, 0.4981, 0.587], ["N", 0.9978, 0.8321, 0.5874], ["N", 0.9972, 0.3321, 0.5876], ["Ga", 0.1664, 0.6657, 0.5452], ["Ga", 0.3342, 0.0008, 0.5456], ["Ga", 0.1665, 0.1668, 0.5454], ["Ga", 0.3335, 0.5001, 0.5459], ["Ga", 0.4997, 0.8335, 0.5457], ["Ga", 0.4999, 0.334, 0.5459], ["Ga", 0.6653, 0.6664, 0.5453], ["Ga", 0.8329, 0.9999, 0.5455], ["Ga", 0.6663, 0.1667, 0.5458], ["Ga", 0.8327, 0.4992, 0.5452], ["Ga", 0.9998, 0.8336, 0.5453], ["Ga", 0.9997, 0.333, 0.5457], ["N", 0.0, 0.5, 0.5317], ["N", 0.1667, 0.8333, 0.5317], ["N", 0.0, 0.0, 0.5317], ["N", 0.1667, 0.3333, 0.5317], ["N", 0.3333, 0.6667, 0.5317], ["N", 0.3333, 0.1667, 0.5317], ["N", 0.5, 0.5, 0.5317], ["N", 0.6667, 0.8333, 0.5317], ["N", 0.5, 0.0, 0.5317], ["N", 0.6667, 0.3333, 0.5317], ["N", 0.8333, 0.6667, 0.5317], ["N", 0.8333, 0.1667, 0.5317], ["Ga", 0.0, 0.5, 0.4898], ["Ga", 0.1667, 0.8333, 0.4898], ["Ga", 0.0, 0.0, 0.4898], ["Ga", 0.1667, 0.3333, 0.4898], ["Ga", 0.3333, 0.6667, 0.4898], ["Ga", 0.3333, 0.1667, 0.4898], ["Ga", 0.5, 0.5, 0.4898], ["Ga", 0.6667, 0.8333, 0.4898], ["Ga", 0.5, 0.0, 0.4898], ["Ga", 0.6667, 0.3333, 0.4898], ["Ga", 0.8333, 0.6667, 0.4898], ["Ga", 0.8333, 0.1667, 0.4898], ["N", 0.1667, 0.6667, 0.4761], ["N", 0.3333, 1.0, 0.4761], ["N", 0.1667, 0.1667, 0.4761], ["N", 0.3333, 0.5, 0.4761], ["N", 0.5, 0.8333, 0.4761], ["N", 0.5, 0.3333, 0.4761], ["N", 0.6667, 0.6667, 0.4761], ["N", 0.8333, 1.0, 0.4761], ["N", 0.6667, 0.1667, 0.4761], ["N", 0.8333, 0.5, 0.4761], ["N", 0.0, 0.8333, 0.4761], ["N", 1.0, 0.3333, 0.4761], ["Ga", 0.1667, 0.6667, 0.4342], ["Ga", 0.3333, 1.0, 0.4342], ["Ga", 0.1667, 0.1667, 0.4342], ["Ga", 0.3333, 0.5, 0.4342], ["Ga", 0.5, 0.8333, 0.4342], ["Ga", 0.5, 0.3333, 0.4342], ["Ga", 0.6667, 0.6667, 0.4342], ["Ga", 0.8333, 1.0, 0.4342], ["Ga", 0.6667, 0.1667, 0.4342], ["Ga", 0.8333, 0.5, 0.4342], ["Ga", 0.0, 0.8333, 0.4342], ["Ga", 1.0, 0.3333, 0.4342], ["N", 0.0, 0.5, 0.4204], ["N", 0.1667, 0.8333, 0.4204], ["N", 0.0, 0.0, 0.4204], ["N", 0.1667, 0.3333, 0.4204], ["N", 0.3333, 0.6667, 0.4204], ["N", 0.3333, 0.1667, 0.4204], ["N", 0.5, 0.5, 0.4204], ["N", 0.6667, 0.8333, 0.4204], ["N", 0.5, 0.0, 0.4204], ["N", 0.6667, 0.3333, 0.4204], ["N", 0.8333, 0.6667, 0.4204], ["N", 0.8333, 0.1667, 0.4204], ["Ga", 0.0, 0.5, 0.3785], ["Ga", 0.1667, 0.8333, 0.3785], ["Ga", 0.0, 0.0, 0.3785], ["Ga", 0.1667, 0.3333, 0.3785], ["Ga", 0.3333, 0.6667, 0.3785], ["Ga", 0.3333, 0.1667, 0.3785], ["Ga", 0.5, 0.5, 0.3785], ["Ga", 0.6667, 0.8333, 0.3785], ["Ga", 0.5, 0.0, 0.3785], ["Ga", 0.6667, 0.3333, 0.3785], ["Ga", 0.8333, 0.6667, 0.3785], ["Ga", 0.8333, 0.1667, 0.3785], ["N", 0.1667, 0.6667, 0.3648], ["N", 0.3333, 1.0, 0.3648], ["N", 0.1667, 0.1667, 0.3648], ["N", 0.3333, 0.5, 0.3648], ["N", 0.5, 0.8333, 0.3648], ["N", 0.5, 0.3333, 0.3648], ["N", 0.6667, 0.6667, 0.3648], ["N", 0.8333, 1.0, 0.3648], ["N", 0.6667, 0.1667, 0.3648], ["N", 0.8333, 0.5, 0.3648], ["N", 0.0, 0.8333, 0.3648], ["N", 1.0, 0.3333, 0.3648], ["H", 0.3333, 1.0, 0.343], ["H", 0.1667, 0.1667, 0.343], ["H", 0.3333, 0.5, 0.343], ["H", 0.5, 0.8333, 0.343], ["H", 0.6667, 0.6667, 0.343], ["H", 0.6667, 0.1667, 0.343], ["H", 0.8333, 0.5, 0.343], ["H", 0.0, 0.8333, 0.343], ["H", 1.0, 0.3333, 0.343], ["Ga", 0.0053, 0.5031, 0.9994], ["Ga", 0.1702, 0.8347, 0.0013], ["Ga", 0.0069, 0.0018, 0.9989], ["Ga", 0.1729, 0.344, 0.9977], ["Ga", 0.3419, 0.6746, 0.9985], ["Ga", 0.336, 0.168, 0.0039], ["Ga", 0.5004, 0.4995, 0.0014], ["Ga", 0.6681, 0.8292, 0.9985], ["Ga", 0.5008, 0.0007, 0.0032], ["Ga", 0.6647, 0.3293, 0.9985], ["Ga", 0.8383, 0.6687, 0.999], ["Ga", 0.832, 0.1606, 0.9982], ["N", 0.1711, 0.6678, 0.0138], ["N", 0.3334, 0.9999, 0.0159], ["N", 0.1694, 0.1743, 0.0133], ["N", 0.3362, 0.5052, 0.0141], ["N", 0.5052, 0.8355, 0.014], ["N", 0.5054, 0.3356, 0.0146], ["N", 0.6708, 0.6647, 0.0138], ["N", 0.8364, 0.9975, 0.0131], ["N", 0.6706, 0.1686, 0.0138], ["N", 0.8344, 0.4978, 0.0115], ["N", 0.0026, 0.8337, 0.0139], ["N", 0.0003, 0.332, 0.0123], ["Ga", 0.1677, 0.6666, 0.0554], ["Ga", 0.3328, 0.9993, 0.0568], ["Ga", 0.1659, 0.1682, 0.0554], ["Ga", 0.333, 0.5005, 0.0554], ["Ga", 0.5006, 0.8326, 0.0556], ["Ga", 0.5018, 0.3345, 0.0561], ["Ga", 0.6677, 0.667, 0.0553], ["Ga", 0.8335, 0.9995, 0.0548], ["Ga", 0.6682, 0.1678, 0.0555], ["Ga", 0.8333, 0.4997, 0.0546], ["Ga", 0.9999, 0.8335, 0.0555], ["Ga", 0.0, 0.3325, 0.0546], ["N", 0.0, 0.5, 0.0693], ["N", 0.1667, 0.8333, 0.0693], ["N", 0.0, 0.0, 0.0693], ["N", 0.1667, 0.3333, 0.0693], ["N", 0.3333, 0.6667, 0.0693], ["N", 0.3333, 0.1667, 0.0693], ["N", 0.5, 0.5, 0.0693], ["N", 0.6667, 0.8333, 0.0693], ["N", 0.5, 0.0, 0.0693], ["N", 0.6667, 0.3333, 0.0693], ["N", 0.8333, 0.6667, 0.0693], ["N", 0.8333, 0.1667, 0.0693], ["Ga", 0.0, 0.5, 0.1113], ["Ga", 0.1667, 0.8333, 0.1113], ["Ga", 0.0, 0.0, 0.1113], ["Ga", 0.1667, 0.3333, 0.1113], ["Ga", 0.3333, 0.6667, 0.1113], ["Ga", 0.3333, 0.1667, 0.1113], ["Ga", 0.5, 0.5, 0.1113], ["Ga", 0.6667, 0.8333, 0.1113], ["Ga", 0.5, 0.0, 0.1113], ["Ga", 0.6667, 0.3333, 0.1113], ["Ga", 0.8333, 0.6667, 0.1113], ["Ga", 0.8333, 0.1667, 0.1113], ["N", 0.1667, 0.6667, 0.125], ["N", 0.3333, 1.0, 0.125], ["N", 0.1667, 0.1667, 0.125], ["N", 0.3333, 0.5, 0.125], ["N", 0.5, 0.8333, 0.125], ["N", 0.5, 0.3333, 0.125], ["N", 0.6667, 0.6667, 0.125], ["N", 0.8333, 1.0, 0.125], ["N", 0.6667, 0.1667, 0.125], ["N", 0.8333, 0.5, 0.125], ["N", 0.0, 0.8333, 0.125], ["N", 1.0, 0.3333, 0.125], ["Ga", 0.1667, 0.6667, 0.1669], ["Ga", 0.3333, 1.0, 0.1669], ["Ga", 0.1667, 0.1667, 0.1669], ["Ga", 0.3333, 0.5, 0.1669], ["Ga", 0.5, 0.8333, 0.1669], ["Ga", 0.5, 0.3333, 0.1669], ["Ga", 0.6667, 0.6667, 0.1669], ["Ga", 0.8333, 1.0, 0.1669], ["Ga", 0.6667, 0.1667, 0.1669], ["Ga", 0.8333, 0.5, 0.1669], ["Ga", 0.0, 0.8333, 0.1669], ["Ga", 1.0, 0.3333, 0.1669], ["N", 0.0, 0.5, 0.1806], ["N", 0.1667, 0.8333, 0.1806], ["N", 0.0, 0.0, 0.1806], ["N", 0.1667, 0.3333, 0.1806], ["N", 0.3333, 0.6667, 0.1806], ["N", 0.3333, 0.1667, 0.1806], ["N", 0.5, 0.5, 0.1806], ["N", 0.6667, 0.8333, 0.1806], ["N", 0.5, 0.0, 0.1806], ["N", 0.6667, 0.3333, 0.1806], ["N", 0.8333, 0.6667, 0.1806], ["N", 0.8333, 0.1667, 0.1806], ["Ga", 0.0, 0.5, 0.2226], ["Ga", 0.1667, 0.8333, 0.2226], ["Ga", 0.0, 0.0, 0.2226], ["Ga", 0.1667, 0.3333, 0.2226], ["Ga", 0.3333, 0.6667, 0.2226], ["Ga", 0.3333, 0.1667, 0.2226], ["Ga", 0.5, 0.5, 0.2226], ["Ga", 0.6667, 0.8333, 0.2226], ["Ga", 0.5, 0.0, 0.2226], ["Ga", 0.6667, 0.3333, 0.2226], ["Ga", 0.8333, 0.6667, 0.2226], ["Ga", 0.8333, 0.1667, 0.2226], ["N", 0.1667, 0.6667, 0.2363], ["N", 0.3333, 1.0, 0.2363], ["N", 0.1667, 0.1667, 0.2363], ["N", 0.3333, 0.5, 0.2363], ["N", 0.5, 0.8333, 0.2363], ["N", 0.5, 0.3333, 0.2363], ["N", 0.6667, 0.6667, 0.2363], ["N", 0.8333, 1.0, 0.2363], ["N", 0.6667, 0.1667, 0.2363], ["N", 0.8333, 0.5, 0.2363], ["N", 0.0, 0.8333, 0.2363], ["N", 1.0, 0.3333, 0.2363], ["H", 0.3333, 1.0, 0.2581], ["H", 0.1667, 0.1667, 0.2581], ["H", 0.3333, 0.5, 0.2581], ["H", 0.5, 0.8333, 0.2581], ["H", 0.6667, 0.6667, 0.2581], ["H", 0.6667, 0.1667, 0.2581], ["H", 0.8333, 0.5, 0.2581], ["H", 0.0, 0.8333, 0.2581], ["H", 1.0, 0.3333, 0.2581], ["O", 0.6075, 0.7318, 0.8109], ["O", 0.1426, 0.463, 0.6917], ["N", 0.9878, 0.5153, 0.7968], ["N", 0.2323, 0.3826, 0.7639], ["Sc", 0.9261, 0.1666, 0.8396], ["N", 0.2959, 0.8155, 0.6867], ["Sc", 0.8285, 0.5068, 0.6659], ["N", 0.3458, 0.6723, 0.9564], ["O", 0.0584, 0.1064, 0.8569], ["Sc", 0.6371, 0.3404, 0.7263], ["Be", 0.0709, 0.761, 0.874], ["Sc", 0.8508, 0.6481, 0.8371], ["N", 0.1782, 0.8529, 0.901], ["N", 0.1532, 0.9679, 0.6922], ["Be", 0.868, 0.2753, 0.8876], ["Sc", 0.6344, 0.6217, 0.7803], ["Sc", 0.3397, 0.0734, 0.7234], ["Sc", 0.1783, 0.2785, 0.8774], ["Sc", 0.8399, 0.9693, 0.942], ["N", 0.501, 0.999, 0.6428], ["O", 0.5021, 0.4013, 0.8001], ["O", 0.1737, 0.8347, 0.9618], ["Be", 0.4834, 0.4177, 0.8326], ["O", 0.5054, 0.9585, 0.8077], ["N", 0.8225, 0.2772, 0.8545], ["Be", 0.2329, 0.7368, 0.6557], ["N", 0.4935, 0.1752, 0.691], ["Be", 0.3869, 0.5361, 0.9452], ["O", 0.4445, 0.0924, 0.9206], ["O", 0.66, 0.4789, 0.6924], ["Sc", 0.2024, 0.1952, 0.945], ["O", 0.9771, 0.5984, 0.8635], ["Be", 0.0872, 0.9924, 0.7243], ["Sc", 0.8248, 0.1418, 0.7213], ["N", 0.6525, 0.2473, 0.8009], ["O", 0.0146, 0.8295, 0.8517], ["O", 0.4926, 0.5018, 0.962], ["Sc", 0.6376, 0.0983, 0.9337], ["O", 0.8075, 0.6605, 0.6392], ["N", 0.8172, 0.1404, 0.957], ["N", 0.9972, 0.9987, 0.6418], ["Sc", 0.6826, 0.3415, 0.876], ["Sc", 0.1862, 0.5318, 0.7774], ["O", 0.5457, 0.4752, 0.7434], ["O", 0.9924, 0.1658, 0.6883], ["Sc", 0.3234, 0.8589, 0.9351], ["O", 0.5229, 0.7516, 0.8626], ["O", 0.8289, 0.1605, 0.6411], ["N", 0.0273, 0.0071, 0.9582], ["O", 0.3808, 0.938, 0.7441], ["Be", 0.9173, 0.7627, 0.7083], ["Sc", 0.8432, 0.3192, 0.7771], ["Be", 0.6157, 0.3603, 0.8113], ["Sc", 0.6234, 0.1179, 0.8344], ["O", 0.8486, 0.6741, 0.9586], ["Sc", 0.4437, 0.7565, 0.8097], ["N", 0.6626, 0.8088, 0.9584], ["Sc", 0.9606, 0.6377, 0.7685], ["Sc", 0.3401, 0.0072, 0.6627], ["O", 0.3256, 0.1701, 0.6411], ["O", 0.6808, 0.0098, 0.6884], ["O", 0.3171, 0.3382, 0.6876], ["O", 0.4805, 0.0145, 0.9644], ["Sc", 0.0385, 0.1845, 0.7678], ["Sc", 0.9966, 0.3336, 0.6611], ["Be", 0.6632, 0.8032, 0.843], ["Be", 0.2665, 0.4675, 0.8377], ["Be", 0.8441, 0.8756, 0.7441], ["O", 0.6608, 0.336, 0.6416], ["O", 0.6997, 0.7485, 0.7467], ["O", 0.9779, 0.4883, 0.6404], ["Be", 0.6619, 0.6672, 0.6449], ["O", 0.2585, 0.5838, 0.8204], ["N", 0.4581, 0.672, 0.6982], ["N", 0.9875, 0.3162, 0.7412], ["O", 0.8235, 0.8051, 0.6894], ["O", 0.7755, 0.9677, 0.8469], ["Be", 0.1924, 0.5311, 0.9556], ["N", 0.5101, 0.524, 0.6437], ["O", 0.9223, 0.2041, 0.7984], ["O", 0.1622, 0.3337, 0.6408], ["N", 0.1937, 0.3797, 0.9545], ["O", 0.6654, 0.8157, 0.6414], ["N", 0.1882, 0.1386, 0.7407], ["Be", 0.5138, 0.7625, 0.9408], ["Sc", 0.6618, 0.6292, 0.9392], ["Sc", 0.3753, 0.3185, 0.7638], ["O", 0.834, 0.4703, 0.7453], ["O", 0.3454, 0.1729, 0.9646], ["O", 0.6438, 0.4456, 0.8419], ["Sc", 0.9591, 0.3205, 0.9379], ["O", 0.1658, 0.8184, 0.6391], ["Sc", 0.6101, 0.6303, 0.7123], ["O", 0.8737, 0.8588, 0.9109], ["Sc", 0.6557, 0.1648, 0.6657], ["N", 0.3751, 0.4277, 0.8532], ["O", 0.626, 0.2904, 0.958], ["Sc", 0.3431, 0.7522, 0.7295], ["O", 0.8354, 0.3385, 0.6889], ["O", 0.6945, 0.1788, 0.7448], ["O", 0.5236, 0.8845, 0.9167], ["O", 0.0407, 0.5055, 0.9598], ["O", 0.8201, 0.6554, 0.7942], ["O", 0.6575, 0.4644, 0.9089], ["N", 0.9825, 0.6742, 0.692], ["Sc", 0.4981, 0.8368, 0.6699], ["Sc", 0.336, 0.5169, 0.6673], ["Sc", 0.1565, 0.1558, 0.666], ["N", 0.7758, 0.2977, 0.9125], ["Sc", 0.9095, 0.9124, 0.8694], ["O", 0.3192, 0.6734, 0.6415], ["Be", 0.6973, 0.3734, 0.9294], ["O", 0.5103, 0.1582, 0.8629], ["O", 0.4733, 0.21, 0.7522], ["O", 0.1118, 0.3648, 0.8465], ["Sc", 0.4931, 0.3425, 0.6659], ["Sc", 0.1747, 0.3303, 0.7199], ["O", 0.3819, 0.6969, 0.7693], ["N", 0.4925, 0.6326, 0.9146], ["Sc", 0.0173, 0.4778, 0.8383], ["O", 0.136, 0.6393, 0.7444], ["Be", 0.4625, 0.1527, 0.9526], ["Be", 0.1467, 0.8055, 0.6955], ["Sc", 0.9923, 0.8251, 0.6581], ["Sc", 0.9985, 0.4858, 0.7174], ["Sc", 0.8298, 0.9831, 0.6657], ["Be", 0.5069, 0.7679, 0.8948], ["O", 0.7373, 0.7178, 0.8576], ["O", 0.9676, 0.8442, 0.7375], ["O", 0.2472, 0.1824, 0.9043], ["O", 0.9958, 0.2615, 0.8989], ["Sc", 0.3236, 0.0631, 0.8885], ["Sc", 0.0215, 0.8314, 0.9368], ["Sc", 0.5446, 0.5753, 0.877], ["Sc", 0.5321, 0.0792, 0.7715], ["O", 0.8745, 0.0251, 0.7456]]}, "definitions": "The barrier for holes is the channel's valence edge less the insulator's, and that for electrons is the insulator's conduction edge less the channel's. By our own rule, the glass's valence edge passes over one filled level for every 20 anions, which in oxides usually puts it 0.2 to 0.7 eV under the highest, and with nitrogen can put it further. Its conduction edge passes over up to as many empty levels that are spread over fewer than ten atoms.", "run_times": ["r²SCAN and HSE06 on the channel's crystal (4 atoms): 11 s on 16 vCPUs (Intel Xeon).", "melt, quench and vibrations of the glass with PET-MAD, 6 runs (124 atoms): 1,016 to 3,190 s each on 4 vCPUs (AMD EPYC, Intel Xeon).", "r²SCAN relaxation of the glass in the DFT code, 6 runs (124 atoms): 239 to 608 s each on 16 vCPUs (Intel Xeon).", "levels of the glass in the DFT code, once with HSE06 and twice with dielectric-dependent PBE0, 6 runs (124 atoms): 340 to 691 s each on 16 vCPUs (Intel Xeon).", "melt and quench of the insulator on the channel with PET-MAD, 10 runs (304 atoms): 1,452 to 1,900 s each on 16 vCPUs (AMD EPYC).", "r²SCAN relaxation of the stack in the DFT code, 10 runs (394 atoms): 352 to 1,134 s each on 16 vCPUs (Intel Xeon)."]}